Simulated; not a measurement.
{"material": "amorphous La₄₃Al₂₂Hf₁₈Zr₁₇ oxynitride with 46% N", "family": "amorphous high-κ oxides", "design": {"base": "La", "second": "Zr", "second_percent": 17, "third": "Hf", "third_percent": 18, "fourth": "Al", "fourth_percent": 22, "nitrogen": 46}, "nominal_atomic_percent": {"Al": 9.31, "Hf": 7.62, "La": 18.21, "N": 26.52, "O": 31.14, "Zr": 7.2}, "method": "One cell of this glass, which learned potentials quenched from the melt and DFT then relaxed. One cell's values scatter about the glass's. Springs kept the hot anions from pairing. So fast a quench leaves more disorder than a real glass has, and the composition may really crystallise or unmix. VASP then calculated the cells in r²SCAN+rVV10 at one k-point, without spin. A learned potential proposes how the ions follow a strain or a field, and directions in which it slides are pinned. That can leave one cell's modulus a fifth too high. The moduli are Voigt's averages, an upper bound. Neighbours are counted within 1.32 times the cation's usual distance to its three nearest anions, and their means are over the cations. The mean bond length averages each kind of bond's median. The formation energy is from the elements' crystals and molecules, with no correction. The electrons' responses are plain r²SCAN's. The spectrum is of independent electrons on a finer mesh, with the empty bands raised by HSE06's shift. Tauc's line is fitted where α is 30,000 to 200,000 per cm, and no gap is given where it ends well below the cells' lowest transitions. The index is at 633 nm, from ε∞ in a finite field, with that spectrum's dispersion.", "check_against_measurements": {"summary": "Against measurements on dense films and bulk glasses of oxides and oxynitrides, this method's mean error, and its root-mean-square error in a change, were: density 1% low and 5% (45 cases); Young's modulus 18% low and 21% (29 cases); index 1% high and 3% (34 cases); dielectric constant κ 3% low and 37% (76 cases); Tauc gap 13% low and 23% (31 cases, and 1 with no value). Over amorphous materials of all sorts, they were 1% high and 2% for 50 bond lengths, and 1% high and 13% for 53 coordination numbers. No formation energy or thermal conductivity was compared.", "properties": {"density": {"bar": "met", "least_change_taken_as_resolved": "12%"}, "Young's modulus": {"bar": "missed, with an error in a change of 21% (23% among films), against a bar of 11% and 64% for predicting no change", "least_change_taken_as_resolved": "26%"}, "refractive index": {"bar": "missed, with an error in a change of 4.1% among films, against a bar of 3.5% and 19% for predicting no change", "least_change_taken_as_resolved": "7%"}, "dielectric constant κ": {"bar": "missed, with an error in a change of 37% (45% among films), against a bar of 15% and 90% for predicting no change", "least_change_taken_as_resolved": "57%"}, "Tauc gap": {"bar": "missed, with an error in a change of 23%, against a bar of 9% and 39% for predicting no change", "least_change_taken_as_resolved": "26%"}, "mean bond length": {"bar": "missed, with an error in a change of 2.7% among films, against a bar of 2% and 22% for predicting no change", "least_change_taken_as_resolved": "4%"}, "mean coordination number": {"bar": "missed, with an error in a change of 13% (15% among films), against a bar of 10% and 69% for predicting no change", "least_change_taken_as_resolved": "17%"}}}, "known_limit": "In the comparison with measurements, five of nine films with much La or Zr had a calculated κ of 1.6 to 1.8 times the measured one, though two of LaLuO₃ had a third too little. So a rise in κ that comes from adding either may not be real.", "atoms_in_the_cell": {"Al": 10, "Hf": 7, "La": 18, "N": 26, "O": 31, "Zr": 7}, "density_g_per_cm3": 6.178, "youngs_modulus_gpa": 107.511, "mean_coordination": 5.476, "mean_bond_length_angstrom": 2.275, "formation_energy_ev_per_atom": -2.631, "bulk_modulus_gpa": 88.459, "shear_modulus_gpa": 41.432, "failures": [], "structure_from_the_learned_potential": {"cubic_cell_side_angstrom": 11.398, "positions_angstrom": {"Al": [[1.69, 1.804, 0.241], [1.231, 10.407, 10.577], [4.473, 2.65, 10.801], [8.499, 4.979, 2.412], [6.286, 9.26, 10.056], [10.699, 2.035, 3.058], [2.137, 2.394, 8.853], [3.62, 11.28, 10.266], [6.868, 10.616, 5.232], [8.674, 11.194, 2.627]], "Hf": [[4.803, 8.06, 6.659], [2.03, 10.717, 7.484], [10.471, 2.951, 0.095], [4.299, 1.939, 2.36], [0.226, 4.628, 7.339], [3.718, 10.471, 4.731], [7.527, 2.188, 1.912]], "La": [[8.462, 2.567, 5.526], [5.106, 1.938, 7.143], [7.448, 7.955, 4.063], [8.215, 6.47, 11.289], [10.559, 5.653, 4.598], [5.548, 5.216, 8.579], [5.622, 10.021, 1.701], [0.213, 7.2, 1.142], [7.931, 8.184, 7.843], [0.038, 7.766, 8.883], [7.036, 0.916, 10.268], [8.68, 3.998, 8.628], [1.804, 4.205, 2.511], [5.655, 4.929, 4.365], [10.166, 10.595, 5.359], [3.574, 7.884, 10.083], [9.643, 10.183, 11.316], [1.263, 10.831, 2.305]], "N": [[4.039, 5.414, 2.653], [7.458, 10.187, 3.501], [4.109, 0.016, 2.907], [11.115, 10.71, 9.568], [8.936, 1.503, 3.341], [3.176, 0.568, 6.062], [3.709, 1.544, 9.389], [2.255, 4.192, 8.407], [0.151, 1.797, 1.419], [3.126, 2.923, 0.73], [8.681, 3.684, 1.105], [5.745, 8.405, 8.489], [9.315, 1.971, 9.977], [1.463, 6.896, 10.388], [5.401, 9.546, 5.348], [2.257, 9.175, 3.906], [5.245, 10.578, 10.705], [2.534, 9.977, 9.33], [10.889, 5.167, 9.22], [7.849, 0.316, 1.009], [1.447, 3.963, 5.681], [0.766, 2.456, 10.134], [9.822, 4.255, 6.586], [0.406, 9.737, 6.782], [2.303, 0.096, 0.213], [0.809, 6.513, 6.748]], "O": [[10.93, 3.734, 3.445], [9.567, 6.389, 2.222], [8.152, 9.579, 6.049], [8.166, 4.78, 4.129], [2.996, 9.164, 6.544], [4.837, 5.84, 10.737], [7.879, 9.928, 9.627], [5.822, 3.169, 9.7], [9.893, 7.856, 10.769], [3.657, 6.758, 5.219], [5.993, 2.743, 3.23], [1.327, 6.486, 3.206], [10.228, 10.404, 2.412], [3.761, 6.606, 7.896], [9.781, 0.985, 6.937], [6.505, 8.11, 0.072], [6.457, 6.912, 6.065], [5.648, 1.954, 0.671], [2.89, 2.498, 3.713], [6.955, 3.431, 7.14], [10.688, 8.172, 4.747], [6.956, 5.776, 1.921], [0.308, 1.041, 4.259], [4.485, 4.101, 6.278], [7.711, 6.095, 9.071], [6.73, 0.816, 5.922], [0.257, 4.685, 0.624], [3.54, 7.854, 1.195], [0.577, 9.395, 0.5], [5.43, 7.839, 2.953], [1.218, 1.408, 7.604]], "Zr": [[2.852, 5.284, 6.528], [1.755, 1.98, 5.351], [3.217, 7.383, 3.235], [1.146, 8.263, 5.562], [5.129, 6.4, 1.257], [10.738, 1.102, 8.742], [1.248, 4.865, 10.181]]}}, "structure_relaxed_by_dft": {"cubic_cell_side_angstrom": 11.405, "positions_angstrom": {"Al": [[1.693, 1.8, 0.243], [1.242, 10.409, 10.583], [4.476, 2.647, 10.817], [8.506, 4.97, 2.4], [6.3, 9.271, 10.065], [10.7, 2.015, 3.056], [2.142, 2.394, 8.865], [3.622, 11.285, 10.278], [6.871, 10.61, 5.244], [8.665, 11.194, 2.62]], "Hf": [[4.789, 8.077, 6.664], [2.035, 10.745, 7.5], [10.488, 2.945, 0.101], [4.311, 1.966, 2.38], [0.226, 4.633, 7.337], [3.737, 10.501, 4.743], [7.518, 2.185, 1.917]], "La": [[8.463, 2.576, 5.515], [5.114, 1.938, 7.133], [7.499, 7.941, 4.077], [8.202, 6.479, 11.282], [10.578, 5.654, 4.578], [5.531, 5.224, 8.587], [5.635, 10.016, 1.702], [0.19, 7.216, 1.146], [7.914, 8.178, 7.838], [0.044, 7.801, 8.894], [7.02, 0.917, 10.274], [8.688, 3.996, 8.624], [1.804, 4.199, 2.51], [5.674, 4.955, 4.4], [10.151, 10.603, 5.32], [3.59, 7.898, 10.103], [9.655, 10.217, 11.311], [1.26, 10.847, 2.3]], "N": [[4.031, 5.379, 2.68], [7.501, 10.162, 3.529], [4.157, 0.03, 2.922], [11.146, 10.71, 9.557], [8.939, 1.49, 3.334], [3.187, 0.596, 6.076], [3.715, 1.538, 9.406], [2.255, 4.192, 8.406], [0.152, 1.78, 1.418], [3.131, 2.906, 0.733], [8.697, 3.653, 1.105], [5.742, 8.415, 8.504], [9.332, 1.934, 9.988], [1.461, 6.902, 10.394], [5.405, 9.55, 5.343], [2.283, 9.19, 3.893], [5.238, 10.569, 10.723], [2.545, 9.985, 9.339], [10.871, 5.143, 9.228], [7.818, 0.286, 1.018], [1.436, 3.986, 5.672], [0.768, 2.447, 10.139], [9.817, 4.268, 6.6], [0.411, 9.773, 6.768], [2.308, 0.091, 0.215], [0.805, 6.533, 6.73]], "O": [[10.922, 3.713, 3.445], [9.549, 6.399, 2.203], [8.151, 9.602, 6.081], [8.18, 4.815, 4.123], [3.005, 9.209, 6.542], [4.844, 5.846, 10.752], [7.883, 9.95, 9.63], [5.818, 3.174, 9.713], [9.888, 7.872, 10.785], [3.674, 6.778, 5.23], [6.012, 2.749, 3.259], [1.334, 6.496, 3.193], [10.236, 10.43, 2.406], [3.747, 6.634, 7.91], [9.795, 1.013, 6.916], [6.538, 8.131, 0.07], [6.463, 6.93, 6.098], [5.663, 1.976, 0.691], [2.849, 2.463, 3.695], [6.946, 3.459, 7.112], [10.662, 8.18, 4.752], [6.955, 5.727, 1.899], [0.303, 1.037, 4.257], [4.46, 4.108, 6.265], [7.701, 6.075, 9.076], [6.732, 0.804, 5.936], [0.268, 4.673, 0.63], [3.58, 7.846, 1.209], [0.577, 9.407, 0.494], [5.465, 7.776, 2.976], [1.224, 1.427, 7.602]], "Zr": [[2.843, 5.307, 6.53], [1.739, 1.996, 5.363], [3.229, 7.395, 3.245], [1.128, 8.291, 5.557], [5.124, 6.353, 1.279], [10.751, 1.095, 8.732], [1.237, 4.87, 10.181]]}}, "run_times": ["melt and quench on the learned potential PET-MAD-S 1.6 (with VASP's single points, to correct its pressure), 6 runs (97 to 102 atoms): 5,162 to 5,473 s each on 4 vCPUs (AMD EPYC).", "r²SCAN+rVV10 relaxation in VASP, 6 runs (97 to 102 atoms): 451 to 1,592 s each on 16 vCPUs (AMD EPYC, Intel Xeon).", "r²SCAN response to a field in VASP, 4 runs (97 to 102 atoms): 3,948 to 6,723 s each on 16 vCPUs (AMD EPYC).", "r²SCAN+rVV10 force constants in VASP, 4 runs (97 to 102 atoms): 759 to 1,194 s each on 16 vCPUs (AMD EPYC).", "r²SCAN+rVV10 elastic constants in VASP, 6 runs (97 to 102 atoms): 1,117 to 2,439 s each on 16 vCPUs (AMD EPYC, Intel Xeon).", "HSE06 levels in VASP, 4 runs (97 to 102 atoms): 448 to 521 s each on 16 vCPUs (AMD EPYC).", "r²SCAN optical spectrum in VASP, 4 runs (97 to 102 atoms): 1,169 to 1,611 s each on 16 vCPUs (AMD EPYC)."]}